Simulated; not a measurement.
{"formula": "Ca2(PO4)Cl", "space_group": "Pbcm", "property": "Seebeck coefficient against doping and temperature", "of": {"carriers": "holes"}, "method": {"name": "Boltzmann equation at a constant relaxation time, on HSE06's bands with spin–orbit coupling, as our own script fitted them to its levels and r²SCAN's", "program": "The DFT code and BoltzTraP2 26.3.1", "known_error": "In our only tests with gaps over 1 eV in r²SCAN, on three oxides and TiCoSb, whose gaps reach 2.2 eV, it fell short of all 14 measured coefficients, typically by a third. Our checks add no k-points between the lines that a note describes, so a value can occasionally be off by several times what they show, above all where many bands cross near an edge, as in a supercell."}, "notes": ["Each mass is that of one parabolic band with as many holes and the same conductivity or Seebeck coefficient.", "While one sign of carrier conducts, the coefficient depends on how the relaxation time changes with energy, and not on its length. The second set of values has scattering in proportion to the density of states, which in doped crystals missed measurements by more, nearly always falling short, and sometimes had the wrong sign.", "The highest power factor is sought among the dopings of 10¹⁷ to 10²¹ per cm³ that give the coefficient the carriers' own sign, and leave the Fermi level within 0.5 eV of the gap.", "Doping only moves the Fermi level in the static crystal's bands, which is crude at 10²¹ per cm³. Phonon drag and polarons are left out, and whether the crystal can be so doped or so heated isn't calculated.", "The remaining notes are on the crystal's structure and ground state.", "The gap in r²SCAN is typically 20 to 30% too narrow, by our tests."], "caution": "Some of these results are doubtful; see the notes after them.", "structure": {"cell": {"a": 6.169, "b": 6.984, "c": 10.798}, "sites": [["Ca", "4c", 0.1323, 0.25, 0], ["Ca", "4d", 0.37, 0.5286, 0.25], ["P", "4c", 0.6358, 0.25, 0], ["O", "8e", 0.217, 0.576, 0.0231], ["O", "8e", 0.4878, 0.2284, 0.6151], ["Cl", "4d", 0.0124, 0.2878, 0.25]], "relaxed_in": "r²SCAN", "starting_structure": "a measured one from the Crystallography Open Database"}, "values": {"net_doping_per_cm3": [1e+18, 1e+19, 1e+20, 1e+21], "seebeck_coefficient_microvolt_per_K": {"300 K": [695, 497, 300, 110], "600 K": [748, 550, 351, 149], "900 K": [770, 572, 373, 169]}, "seebeck_coefficient_with_scattering_by_density_of_states_microvolt_per_K": {"300 K": [689, 491, 295, 130], "600 K": [766, 568, 370, 172], "900 K": [783, 584, 385, 179]}, "seebeck_coefficient_by_axis_microvolt_per_K": {"a": {"300 K": [null, null, null, null], "600 K": [null, null, null, null], "900 K": [null, null, null, null]}, "b": {"300 K": [698, 500, 302, 112], "600 K": [750, 551, 352, 150], "900 K": [770, 571, 372, 168]}, "c": {"300 K": [653, 454, 255, null], "600 K": [null, null, null, null], "900 K": [null, null, null, null]}}, "conductivity_over_relaxation_time_1e18_per_ohm_m_s": {"300 K": [0.015, 0.15, 1.5, 15], "600 K": [0.014, 0.14, 1.4, 14], "900 K": [0.014, 0.14, 1.4, 13]}, "conductivity_over_relaxation_time_by_axis_1e18_per_ohm_m_s": {"a": {"300 K": [null, null, null, null], "600 K": [null, null, null, null], "900 K": [null, null, null, null]}, "b": {"300 K": [0.043, 0.43, 4.3, 42], "600 K": [0.042, 0.42, 4.2, 41], "900 K": [0.039, 0.39, 3.9, 38]}, "c": {"300 K": [0.0025, 0.025, 0.24, null], "600 K": [null, null, null, null], "900 K": [null, null, null, null]}}, "fermi_level_below_the_valence_band_top_eV": {"300 K": [-0.15, -0.09, -0.03, 0.06], "600 K": [-0.35, -0.23, -0.1, 0.04], "900 K": [-0.55, -0.37, -0.19, 0.02]}, "conductivity_mass_in_electron_masses": {"300 K": [1.8, 1.8, 1.8, 1.9], "600 K": [1.9, 1.9, 2.0, 2.0], "900 K": [2.1, 2.1, 2.1, 2.2]}, "seebeck_mass_in_electron_masses": {"300 K": [4.8, 4.8, 4.7, 4.0], "600 K": [3.6, 3.6, 3.5, 3.0], "900 K": [2.8, 2.8, 2.8, 2.4]}, "highest_power_factor_over_relaxation_time_1e10_W_per_m_K2_s": {"300 K": 20, "600 K": 32, "900 K": 38}, "doping_at_that_power_factor_per_cm3": {"300 K": 5e+20, "600 K": 7e+20, "900 K": 8e+20}, "seebeck_coefficient_at_that_power_factor_microvolt_per_K": {"300 K": 165, "600 K": 184, "900 K": 187}, "gap_of_these_bands_eV": 7.01}, "ground_state": {"method": "r²SCAN", "program": "dft", "energy_above_hull_meV_per_atom": 0, "magnetic_order": "none"}, "notes_on_the_results": {"notes": ["The bands are r²SCAN's, corrected by a fit to HSE06's own levels at 47 k-points. Near the edges the fit misses a point that is left out of it by about 9 meV, on average.", "The bands have a gap of 7.01 eV, against a gap of 6.12 eV in r²SCAN with spin–orbit coupling.", "Within 0.3 eV of their top, the valence bands have maxima at the zone-boundary point k = (0.5, 0, 0) (one valley), at the zone-boundary point k = (0, 0, 0.5) (one valley, 0.04 eV lower) and at a point near k = (0.5, 0, 0.14) (2 valleys, 0.30 eV lower). Here k is in the reciprocal axes of the conventional cell. Valleys with a barrier of under 15 meV between them count as one. Where two bands cross, the interpolation can make the crossing look like a valley.", "The sums count the calculated bands' states within 1.2 eV of the band edges, with BoltzTraP2's limit on the Fermi function's argument (fd._FD_XMAX) set to 60. For the second set, our script finds the mean squared velocity at each energy in bins of 0.005 meV, on up to eight randomly shifted k-meshes.", "BoltzTraP2 interpolated the bands from 240 k-points that symmetry leaves distinct, and misses further points near the edges by about 1 meV. The crystal's lattice planes lie up to 10.8 Å apart, so each k-point near a band edge was put on a line of 12 across the zone, at right angles to those planes. As a check, the sums were repeated with lines of half as many, and with a Fourier series that is smoother from one line to the next, each time with other random shifts. That changes the given tables of Seebeck coefficients and conductivities by 5% or less, with a coefficient's size taken as at least 86 μV/K and at most 500. Any that it changes by over 5%, or doesn't give, is null, as is an axis's coefficient wherever its conductivity is. So is any mass or power factor that rests on one, or itself changes by over 10%, or whose best doping isn't settled. The values along an axis are null wherever it conducts under 2% as well as the best, since the fit's errors of a few meV can exceed the bands' own dispersion along it.", "The values without an axis are for grains of all orientations side by side. It can conduct under 5% as well along a and along c as it does at best, so the coefficient there is of little use."]}, "run_times": {"this_property": ["r²SCAN+SOC single point with band energies, 7 runs (32 atoms, 24 k-points): from 18 s (bands at 4 k-points) to 96 s (bands at 24 k-points) on 16 vCPUs, summing to 5.2 min.", "Gaussian-process model of a hybrid's correction to the bands, 4 runs: 1 to 3 s each on 4 vCPUs, summing to 7 s.", "HSE06+SOC single point with band energies, 6 runs (32 atoms, 8 k-points, light settings): from 59 s (bands at 6 k-points) to 6.6 min (bands at 9 k-points) on 32 vCPUs, summing to 14 min.", "r²SCAN+SOC single point with band energies, 3 runs (32 atoms, 24 k-points): from 78 s (bands at 46 k-points) to 2.9 min (bands at 47 k-points) on 16 vCPUs (Intel Xeon), summing to 6.6 min.", "BoltzTraP2, band interpolation and Boltzmann transport, 3 runs (32 atoms, 20 bands): from 29 s to 29 s (both of those: 240 irreducible k-points) on 4 vCPUs (AMD EPYC), summing to 87 s.", "BoltzTraP2, band interpolation and search for valleys (32 atoms, 20 bands, 107 irreducible k-points): 4 s on 4 vCPUs (AMD EPYC).", "Together these used 11 vCPU-hours."]}}